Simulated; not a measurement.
{"fragment": "CH2CN", "formula": "C2H2N", "face": "IrSi(011)", "about": "Part of a network of reactions for the thermal atomic layer deposition of IrSi on itself. The slab was cut from the crystal at rev-vdW-DF2's lattice (a = 5.556, b = 3.295, c = 6.265 Å), and is 7.4 Å thick, with its lowest 50% of atoms held and Si outermost. In rev-vdW-DF2 it had the lowest surface energy, by only 1 to 3%, of 38 endings of 9 low-index faces that aren't polar, each in its smallest cell, at chemical potentials midway between those of the film's equilibria with its two neighbouring solids. In rev-vdW-DF2's tests of this slab with Cl, CO and an adatom, a finer k-mesh than the energies' moved an energy of adsorption by up to 0.03 eV (1.6%), and more held layers by 0.07 eV (4.1%), where the percentages are of those energies' mean size.", "method": "Plane-wave PAW DFT. rev-vdW-DF2 made the structures and vibrations, from starts that learned potentials proposed, and r²SCAN+rVV10, optB88-vdW and RPBE are single points on those structures. optB88-vdW is close kin to rev-vdW-DF2, so their agreement shows little, and RPBE has no dispersion, so it binds large fragments too weakly. A star marks what is adsorbed. Each fragment is alone in its cell on a clean face, where a film that grows is crowded and rough. Energies are electronic, with no zero-point energy unless they say so. The slab is Ir48Si48, with its lowest 48 atoms held, in a cell of 1.57 nm² by 22.5 Å, with a dipole correction. Its k-mesh is 2×2 shifted for structures and 2×2 shifted for energies, which are extrapolated from a Gaussian smearing of 0.2 eV. Each energy had a search for lower electronic states. rev-vdW-DF2's also tested for a magnet, and the other methods have spin only where it found one. Free molecules and solids were relaxed in rev-vdW-DF2 too, in cells and meshes of their own, and each method has one cutoff for them and the slab. Atoms count as bonded within 1.22 times the sum of their covalent radii plus 0.1 Å, and hollows of different stacking aren't told apart. Wavenumbers are with the slab held still, so by the reduced mass the stretch of a bond to one of its atoms is too low, by up to about half where that atom is much the lighter.", "search": "The learned potential PET-MAD relaxed 112 starts, which were made by docking it at random sites. It then tried 64 changes to the lowest. Another learned potential relaxed 144 more starts. DFT relaxed 5 of the proposed structures.", "known_errors": ["Against 9 binding energies of H, O and small molecules on Ru, Rh and Ir, derived from measurements, the mean absolute error was 0.33 eV (29% of the mean size) in rev-vdW-DF2, 0.49 (43%) in r²SCAN+rVV10, 0.33 (29%) in optB88-vdW and 0.29 (25%) in RPBE. In rev-vdW-DF2, all of them were too strong. RPBE's error is mostly that of NH₃ and two alkanes, which it binds too weakly or not at all. In rev-vdW-DF2, 7 differences between them of over 0.2 eV (0.61 on average) were 25% off, and 100% had the right sign. So rev-vdW-DF2 missed our pass mark (0.2 eV and 25%, with differences under 50% off and 85% right in sign). Trends between faces are barely tested. No measured case had a halogen, a precursor or a large ligand, or was on Mo or a compound.", "A random 75 early fragments were searched again, about three times as hard and from another seed. In rev-vdW-DF2 that found a state over 0.1 eV lower (3% of a mean formation energy) in 6 of them, by at most 0.8 eV. The larger ones among them had had about 50 to 65 starts on PET-MAD, where later ones have 112."], "formation_energy_eV": {"reaction": "2 CH4(g) + NH3(g) → CH2CN* + 4.5 H2(g)", "rev-vdW-DF2": 2.57, "r²SCAN+rVV10": 2.77, "optB88-vdW": 2.51, "RPBE": 3.3, "range": "0.79 eV, 28% of their mean size (0.26 eV without RPBE)", "signs": "agree"}, "in_rev-vdW-DF2": {"bonded": "C to 1 Si; N to 1 Si", "bonds_to_the_slab_Å": {"C1–Si(s)": [2.06], "N5–Si(s)": [1.94]}, "own_bonds_Å": {"C1–H2": 1.1, "C1–H3": 1.1, "C1–C4": 1.41, "C4–N5": 1.18}, "bader_charge_e": -0.75, "bader_charges_e": {"C1": -0.37, "H2": 0.1, "H3": 0.09, "C4": 0.86, "N5": -1.43}, "work_function_eV": {"clean": 4.95, "with_it": 4.58}, "largest_move_of_a_slab_atom_Å": 0.2, "poses_and_their_eV_above_it_on_the_structures_mesh": [["C to 1 Si; N to 1 Si", 0.0], ["C to 1 Si; N to 1 Si", 0.02], ["C to 1 Si; C to 1 Ir and 2 Si; N to 1 Si", 0.31], ["C to 1 Si; C to 1 Ir and 1 Si; N to 1 Si", 0.36]], "structure_Å": "C1 0.00 0.00 2.16; H2 -0.75 0.72 2.51; H3 0.98 0.16 2.63; C4 -0.44 -1.33 2.24; N5 -0.79 -2.43 1.96; Si(s) 0.20 0.28 0.13; Si(s) -1.03 -2.96 0.11"}, "run_times": ["a search for a fragment's poses with the learned potential PET-MAD (101 atoms): 951 s on 16 vCPUs (Intel Xeon).", "relaxations with a learned potential, and not DFT (101 atoms): 13 s on one shared H100.", "rev-vdW-DF2 relaxation of a slab, 6 runs (96 to 101 atoms): 55 to 200 s each on 16 vCPUs (AMD EPYC, Intel Xeon).", "rev-vdW-DF2 single point on a slab, with a search for lower electronic states, 3 runs (96 to 101 atoms): 24 to 255 s each on 16 vCPUs (AMD EPYC).", "r²SCAN+rVV10 single point on a slab, with a search for lower electronic states, 2 runs (96 to 101 atoms): 126 to 474 s each on 16 vCPUs (AMD EPYC, Intel Xeon).", "optB88-vdW single point on a slab, with a search for lower electronic states, 2 runs (96 to 101 atoms): 24 to 100 s each on 16 vCPUs (AMD EPYC, Intel Xeon).", "RPBE single point on a slab, with a search for lower electronic states, 2 runs (96 to 101 atoms): 22 to 215 s each on 16 vCPUs (AMD EPYC, Intel Xeon).", "rev-vdW-DF2 force constants of an adsorbate by finite differences in the DFT code (101 atoms): 1,828 s on 16 vCPUs (Intel Xeon)."]}